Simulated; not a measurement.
{"property": "core-level binding energies and their shifts (XPS)", "surface": "bare Ge(100), with buckled dimers (p(2×2))", "species": "Si2Cl6 (hexachlorodisilane), adsorbed whole. 1 of its Si is bonded to 1 Ge of the surface; 1 of its Cl is bonded to 1 Ge of the surface.", "structure_from": "r²SCAN+rVV10 in our DFT code relaxed it, after a search with a learned potential. It's the lowest structure found in which the adsorbate stays whole, but the search also met a lower product of a reaction. In that functional it lies at -0.70 eV from the clean slab and the free adsorbate.", "series": ["Core levels after adsorption of Si2Cl6 on the bare (100) faces of group IV, changing the crystal", "Core levels after adsorption of Si2Cl6 on Ge(100), changing how the surface is ended"], "slab": "The slab was cut from the bulk crystal, with 7 atomic layers and an H-capped back. The lowest 2 layers and their H are held. Here its cell has 56 Ge, 16 H, 2 Si and 6 Cl in all, on 1.28 nm², which makes 0.78 of the added species per nm². The p(2×2) buckling stands in for the real face's closely related c(4×2).", "definition": "A binding energy is the energy that takes one electron out of that atom's core shell, with the other electrons relaxed and the nuclei held, as in the main line of an X-ray photoelectron spectrum (XPS). It counts from the clean face's vacuum level, with the substrate's own lines held where they are on the clean face, as spectra are aligned in practice. A measured spectrum counts from the sample's Fermi level, and so lies several eV lower, so it's the distances between the lines here, the substrate's included, that compare with one. A shift is this line less the other, so that a positive one is a higher binding energy. Its initial-state part is the change in the depth of the shell's Kohn–Sham level without a hole, and its final-state part is the rest, which is negative where the hole is better screened. Satellites, multiplets and vibrations are left out.", "method": "Plane-wave PAW DFT in VASP 6.6.1, in r²SCAN, HSE06 and PBEsol, all on that one structure, with a cutoff of 450 eV, real-space projectors, Gaussian smearing of 0.05 eV, a shifted 2×2 mesh, and the Coulomb kernel cut off across the vacuum. The PAW files are Ge_d, H, Si_GW and Cl_GW. Each energy is the difference of two self-consistent total energies, with and without the hole (ΔSCF). The hole is spherical and has no spin, and the rest of the core is frozen. The runs have no spin. The electron leaves the slab. Our own classical correction turns the thin slab, with a hole in every cell, into a thick solid with one hole. It treats the hole as a charge in a layered dielectric (after Komsa and Pasquarello, Phys. Rev. Lett. 110, 095505, 2013), whose permittivity is the slab's own answer to a field in r²SCAN. With a hole the bands' fillings are held, with few or no empty bands, so VASP's warnings of too few bands and of their order are expected. The energy is minimised until a step gains under 3 meV, or for at most 16 steps (twice, if those still gain over 30), in PBEsol from the ground state's orbitals, and then in each other functional from the last one's. That aims at the state which grows out of the ground state, though where the hole pulls an empty level down, electrons can drift into it. Ge's 3d shell is in the valence, so a hole in its 3p shell stands in for one in 3d. HSE06 took one point of that mesh, plus r²SCAN's change from there to the whole mesh. Charges are Bader's, from critic2, and count the hole's own. They're only a rough guide to a shift, since a hole makes its atom's basin swell, and the border between two atoms of one element moves easily. So a species' gain of Bader electrons overstates what the hole draws from the slab, most of all where its atom is bonded to the surface. A bond here is a distance within about 0.4 Å of the sum of two covalent radii.", "scale": "The calculation gives only differences, so each functional is made to match one measured line of each element, which no shift depends on: Si 2p3/2 at 107.1 eV in SiH4 gas (our estimate from the 107.3 eV that Ozaki et al., 2016 give for Si 2p, which we take for the doublet's centre); Cl 2p3/2 at 207.39 eV in HCl gas (as given by Beach, 1985); Ge 3d5/2 at 36.85 eV in GeH4 gas (our estimate from the unresolved doublet's 36.9 eV in Perry and Jolly, 1973, on a later calibration).", "known_errors": "Our lab check was on bare and ended faces of Si, Ge, diamond and SiC, small organic molecules on Si and Ge, and bare III–V faces. r²SCAN missed 31 measured shifts between two lines of one element in one sample by 0.12 eV on average, or 25% of their mean size (HSE06 by 0.12 eV and PBEsol by 0.14 eV), and by 0.6 at most, and had the right sign in 24 of the 25 of 0.2 eV or more. It missed 6 distances between lines of unlike elements by 0.17 eV on average, or 0.06% (HSE06 by 0.16 eV and PBEsol by 0.24 eV), and by 0.3 at most. In a change of those from one species or surface to another it missed by 0.23 eV, or 25% of the changes' mean size. That met our own marks. It had no case like this one, with such a species on this sort of substrate, so these values' errors may be larger. On the molecules by which we chose the PAW files, r²SCAN's shifts differed on average from those of all-electron PySCF, whose whole core relaxes, by 0.18 eV for Si (7%; 6 molecules; 0.11 eV in the final-state part alone), 0.09 eV for Cl (3%; 7 molecules; 0.03 eV in the final-state part alone) and 0.04 eV for Ge (1%; 5 molecules; 0.10 eV in the final-state part alone). In tests on a few insulators and semiconductors, a line moved by 0.03 eV on average and 0.16 at most with the holes twice as far apart, at the same coverage (21 holes, in PBEsol); by 0.03 eV on average and 0.10 at most with a thicker slab (9 holes, in PBEsol); by 0.01 eV on average and 0.08 at most with a finer k-mesh (15 holes, in PBEsol); by 0.03 eV on average and 0.13 at most with a cutoff of 600 eV and exact projectors (9 holes, in r²SCAN). No shift of a surface species from a free molecule was checked against measurements, and such a one also has the error of the face's vacuum level. The lines are for this coverage, and include the field of the species in the other cells. In three PBEsol tests outside metals, a quarter of the coverage moved a line by 0.14 to 0.37 eV, or 14 to 27% of the species' change to the vacuum level. A line also depends on its structure: bonds 0.02 Å shorter moved one molecule's Hf 4f by 0.22 eV.", "substrate": {"about": "Its own lines are of a hole on one atom near the clean slab's middle, which is only 4 Å under its outermost atoms, moved by their initial-state shifts to the mean of that element's atoms there.", "binding_energy_eV": {"Ge 3d5/2": {"r²SCAN": 33.8, "HSE06": 33.82, "PBEsol": 33.82}}, "standard_deviation_of_those_atoms'_levels_in_r²SCAN_eV": {"Ge": 0.07}, "electronic_permittivity_in_the_slab's_middle_in_r²SCAN": 15.9, "change_of_the_vacuum_level_from_the_clean_face's_in_r²SCAN_eV": 0.53}, "lines": [{"line": "Si 2p3/2", "atom": "Si1", "which_is": "Si in Si2Cl6, bonded to 3 Cl and Si, and to Ge of the surface", "atoms_like_it_with_itself": 1, "bond_lengths_ang": {"Cl": [2.1, 2.12, 2.23], "Si": [2.42], "surface Ge": [2.42]}, "height_over_the_clean_face's_outermost_heavy_atom_ang": 1.8, "binding_energy_eV": {"r²SCAN": 106.45, "HSE06": 106.53, "PBEsol": 106.31}, "shifts": [{"from": "free Si2Cl6's Si bonded to 3 Cl and Si", "eV": {"r²SCAN": -2.73, "HSE06": -2.77, "PBEsol": -2.74}, "initial-state_part_in_r²SCAN_eV": -0.59, "final-state_part_in_r²SCAN_eV": -2.14}], "in_r²SCAN": {"bader_charge_without_and_with_the_hole_e": [2.06, 0.99], "species'_gain_of_bader_electrons_with_the_hole": 0.67, "correction_for_the_hole's_images_already_included_eV": 2.67}}, {"line": "Cl 2p3/2", "atom": "Cl2", "which_is": "Cl in Si2Cl6, bonded to Si, and to Ge of the surface", "atoms_like_it_with_itself": 1, "bond_lengths_ang": {"Si": [2.21], "surface Ge": [2.5]}, "height_over_the_clean_face's_outermost_heavy_atom_ang": 1.7, "binding_energy_eV": {"r²SCAN": 204.44, "HSE06": 204.39, "PBEsol": 204.32}, "shifts": [{"from": "free Si2Cl6's Cl bonded to Si", "eV": {"r²SCAN": -2.02, "HSE06": -2.07, "PBEsol": -2.1}, "initial-state_part_in_r²SCAN_eV": 0.33, "final-state_part_in_r²SCAN_eV": -2.35}], "in_r²SCAN": {"bader_charge_without_and_with_the_hole_e": [-0.67, -0.05], "species'_gain_of_bader_electrons_with_the_hole": 0.28, "correction_for_the_hole's_images_already_included_eV": 2.67}}, {"line": "Si 2p3/2", "atom": "Si3", "which_is": "Si in Si2Cl6, bonded to 3 Cl and Si", "atoms_like_it_with_itself": 1, "bond_lengths_ang": {"Cl": [2.04, 2.06, 2.21], "Si": [2.42]}, "height_over_the_clean_face's_outermost_heavy_atom_ang": 2.8, "binding_energy_eV": {"r²SCAN": 106.7, "HSE06": 106.78, "PBEsol": 106.55}, "shifts": [{"from": "free Si2Cl6's Si bonded to 3 Cl and Si", "eV": {"r²SCAN": -2.48, "HSE06": -2.52, "PBEsol": -2.5}, "initial-state_part_in_r²SCAN_eV": -0.75, "final-state_part_in_r²SCAN_eV": -1.73}], "in_r²SCAN": {"bader_charge_without_and_with_the_hole_e": [1.72, 1.28], "species'_gain_of_bader_electrons_with_the_hole": 0.42, "correction_for_the_hole's_images_already_included_eV": 2.83}}, {"line": "Cl 2p3/2", "atom": "Cl4", "which_is": "Cl in Si2Cl6, bonded to Si", "atoms_like_it_with_itself": 1, "bond_lengths_ang": {"Si": [2.23]}, "height_over_the_clean_face's_outermost_heavy_atom_ang": 0.9, "binding_energy_eV": {"r²SCAN": 202.87, "HSE06": 202.8, "PBEsol": 202.86}, "shifts": [{"from": "free Si2Cl6's Cl bonded to Si", "eV": {"r²SCAN": -3.58, "HSE06": -3.66, "PBEsol": -3.56}, "initial-state_part_in_r²SCAN_eV": -1.44, "final-state_part_in_r²SCAN_eV": -2.14}], "in_r²SCAN": {"bader_charge_without_and_with_the_hole_e": [-0.76, -0.06], "species'_gain_of_bader_electrons_with_the_hole": 0.32, "correction_for_the_hole's_images_already_included_eV": 2.59}}, {"line": "Cl 2p3/2", "atom": "Cl5", "which_is": "Cl in Si2Cl6, bonded to Si", "atoms_like_it_with_itself": 4, "bond_lengths_ang": {"Si": [2.04]}, "height_over_the_clean_face's_outermost_heavy_atom_ang": 4.7, "binding_energy_eV": {"r²SCAN": 204.29, "HSE06": 204.22, "PBEsol": 204.19}, "shifts": [{"from": "free Si2Cl6's Cl bonded to Si", "eV": {"r²SCAN": -2.17, "HSE06": -2.24, "PBEsol": -2.23}, "initial-state_part_in_r²SCAN_eV": -0.59, "final-state_part_in_r²SCAN_eV": -1.58}], "in_r²SCAN": {"bader_charge_without_and_with_the_hole_e": [-0.73, 0.01], "species'_gain_of_bader_electrons_with_the_hole": 0.37, "range_of_the_like_atoms'_initial-state_shifts_from_this_one_eV": [-0.27, 0.09], "correction_for_the_hole's_images_already_included_eV": 3.07}}, {"line": "Ge 3d5/2", "atom": "Ge6", "which_is": "surface Ge bonded to 3 Ge, and to Si of the species", "atoms_like_it_with_itself": 1, "bond_lengths_ang": {"Ge": [2.45, 2.45, 2.51], "species Si": [2.42]}, "height_over_the_clean_face's_outermost_heavy_atom_ang": -0.4, "binding_energy_eV": {"r²SCAN": 33.82, "HSE06": 33.88, "PBEsol": 33.83}, "shifts": [{"from": "the substrate's own line", "eV": {"r²SCAN": 0.02, "HSE06": 0.06, "PBEsol": 0.0}, "initial-state_part_in_r²SCAN_eV": -0.02, "final-state_part_in_r²SCAN_eV": 0.04}], "in_r²SCAN": {"bader_charge_without_and_with_the_hole_e": [-0.05, -0.49], "correction_for_the_hole's_images_already_included_eV": 2.43}}, {"line": "Ge 3d5/2", "atom": "Ge7", "which_is": "surface Ge bonded to 3 Ge, and to Cl of the species", "atoms_like_it_with_itself": 1, "bond_lengths_ang": {"Ge": [2.46, 2.46, 2.51], "species Cl": [2.5]}, "height_over_the_clean_face's_outermost_heavy_atom_ang": -0.7, "binding_energy_eV": {"r²SCAN": 34.36, "HSE06": 34.48, "PBEsol": 34.3}, "shifts": [{"from": "the substrate's own line", "eV": {"r²SCAN": 0.56, "HSE06": 0.66, "PBEsol": 0.47}, "initial-state_part_in_r²SCAN_eV": 0.52, "final-state_part_in_r²SCAN_eV": 0.04}], "in_r²SCAN": {"bader_charge_without_and_with_the_hole_e": [0.23, -0.03], "correction_for_the_hole's_images_already_included_eV": 2.38}}], "agreement_of_the_functionals": {"shifts_whose_sign_they_agree_on": 6, "shifts_whose_sign_they_disagree_on": 0, "other_shifts_within_0.1_eV_of_zero_in_one_or_more": 1, "their_mean_span": "0.08 eV, or 4% of the shifts' mean size"}, "clean_face's_top_atoms'_binding_energies_in_r²SCAN_eV": ["Ge bonded to 3 Ge, 0.0 Å deep: 33.29", "Ge bonded to 4 Ge, 1.6 Å deep: 33.65", "Ge bonded to 3 Ge, 0.8 Å deep: 33.86"], "structure": {"about": "In Å, with z along the outward normal. The atoms with lines are numbered, and the rest of the species and the slab's nearest atoms follow.", "cell_ang": [[11.313, 0.0, 0.0], [0.0, 11.313, 0.0], [0.0, 0.0, 25.0]], "atoms": ["Si1 0.00 0.00 0.00", "Cl2 2.53 -2.95 -0.07", "Si3 0.86 -2.01 1.03", "Cl4 -1.03 1.76 -0.90", "Cl5 1.64 -1.99 2.92", "Ge6 0.09 -0.99 -2.20", "Ge7 1.84 -2.76 -2.46", "Cl -0.56 -3.51 0.93", "Cl -1.40 -0.07 1.56", "Cl 1.82 1.04 0.31", "Ge -1.80 -1.96 -3.43", "Ge 1.05 0.83 -3.53", "Ge 0.80 -4.81 -3.36", "Ge 3.86 -1.73 -3.43", "Ge 3.11 1.62 -2.48", "Ge -1.82 -7.43 -3.41", "Ge -0.40 -3.34 -4.96", "Ge 2.45 -0.52 -5.03", "Ge -0.85 -5.81 -1.73", "Ge -3.94 -8.32 -2.59"]}, "run_times": ["the ground state of a slab in VASP, in PBEsol and then r²SCAN, with its answer to a field (80 atoms): 1,750 s on 16 vCPUs (AMD EPYC).", "the ground state of a slab in VASP, in PBEsol and then r²SCAN and then HSE06 (80 atoms): 2,551 s on 16 vCPUs (AMD EPYC).", "a core hole of a slab in VASP, in PBEsol and then r²SCAN, 7 runs (80 atoms): 538 to 803 s each on 16 vCPUs (AMD EPYC, Intel Xeon).", "a core hole of a slab in VASP, in PBEsol and then r²SCAN and then HSE06, 7 runs (80 atoms): 1,473 to 2,854 s each on 16 vCPUs (AMD EPYC, Intel Xeon)."]}